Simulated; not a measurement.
{"formula": "C4H18Ca2Cl4O8", "space_group": "P2_1/c", "property": "spin–orbit splittings at the band edges", "method": {"name": "r²SCAN with spin–orbit coupling", "program": "dft", "known_error": "In our tests on 11 semiconductors with no atom heavier than tellurium, r²SCAN's split-off energies were typically 5% under the measured ones (in Carrier and Wei, arXiv:cond-mat/0403409), while its gaps are usually too narrow, and its spin splittings have had only one test against measurement (Sakano et al., arXiv:1205.3005)."}, "notes": ["The bands, and so the gap, were made self-consistent with spin–orbit coupling, with no atom moved.", "The crystal has an inversion, which with time reversal keeps every level twofold, so no band's spins are split.", "The remaining notes are on the crystal's structure and ground state.", "The gap in r²SCAN+rVV10 is typically 20 to 30% too narrow, by our tests."], "structure": {"cell": {"a": 6.101, "b": 5.909, "c": 20.962, "beta": 93.91}, "sites": [["Ca", "4e", 0.0571, 0.168, 0.35], ["H", "4e", 0.0813, 0.2237, 0.0298], ["H", "4e", 0.1938, 0.6176, 0.4139], ["H", "4e", 0.1953, 0.2641, 0.6915], ["H", "4e", 0.2847, 0.5562, 0.2928], ["H", "4e", 0.3329, 0.5997, 0.0678], ["H", "4e", 0.3528, 0.0076, 0.0914], ["H", "4e", 0.3486, 0.1324, 0.6481], ["H", "4e", 0.3685, 0.5907, 0.5117], ["H", "4e", 0.4693, 0.1209, 0.7945], ["C", "4e", 0.0519, 0.0411, 0.0323], ["C", "4e", 0.2637, 0.58, 0.5517], ["O", "4e", 0.0925, 0.4911, 0.4185], ["O", "4e", 0.2031, 0.1311, 0.6645], ["O", "4e", 0.2047, 0.6969, 0.071], ["O", "4e", 0.331, 0.0859, 0.8129], ["Cl", "4e", 0.2034, 0.6014, 0.7436], ["Cl", "4e", 0.3709, 0.5782, 0.9162]], "relaxed_in": "r²SCAN+rVV10", "starting_structure": "a measured one from the Crystallography Open Database"}, "values": {"r²SCAN_gap_without_the_coupling_eV": 5.75, "r²SCAN_gap_with_the_coupling_eV": 5.75, "valence_top_at": "Γ", "conduction_bottom_at": "Γ", "valence_spin_splitting_meV": 0, "valence_spin_splitting_coefficient_α_eV_Å": 0, "conduction_spin_splitting_meV": 0, "conduction_spin_splitting_coefficient_α_eV_Å": 0}, "ground_state": {"method": "r²SCAN+rVV10", "program": "dft", "energy_above_hull_meV_per_atom": 89, "magnetic_order": "none"}, "notes_on_the_results": {"notes": ["Without the coupling, neither edge is a threefold level that lies clear of the other bands, so no split-off energy is given."]}, "run_times": {"this_property": ["r²SCAN single point, 2 runs (72 atoms): 13 s (18 k-points) and 20 s (60 k-points) on 16 vCPUs (AMD EPYC).", "r²SCAN single point with band energies, 2 runs (72 atoms, 18 k-points): 16 s (bands at 13 k-points) and 29 s (bands at 45 k-points) on 16 vCPUs (AMD EPYC).", "r²SCAN+SOC single point with band energies (72 atoms, 18 k-points, with a search for the band edges over many further k-points): 37 s on 16 vCPUs (AMD EPYC).", "Together these used 31 vCPU-minutes."]}}